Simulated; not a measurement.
{"formula": "Na2V(SO4)F3", "space_group": "P-1", "property": "orbital make-up of the electronic states", "method": {"name": "r²SCAN+U (U = 1 eV on V), with Löwdin's projections of the states", "program": "our DFT code", "known_error": "In our tests on eleven compounds of Cr to Ni, VASP's U, which acts on other orbitals than our DFT code's, gave the d states 1 to 9 points more of the valence edge, in one made the lowest empty state another band's, and moved the d states' centre up by up to 0.4 eV and the anion's p down by up to 0.6 in the five where those were compared, while another choice of orbitals often changes a share by 10 to 60% of itself."}, "notes": ["Our DFT code projects the states on free atoms' orbitals, made orthogonal by Löwdin's method, and our own script averages over energy, so counts and shares are approximate.", "A shell's centre is the mean energy of the middle 80% of its filled states, over all its element's atoms, and its marks are the means around their 10% and 90% points. Its count includes its share of the bonds, so a formally empty shell has one too.", "What a shell has below the lowest energy that is counted, as in the 2s bands of N, O and F, is left out, so its count can be short.", "Energies are from the valence-band top, and states are counted down to −12 eV. A shell may have gaps between its marks, so its centre is a mean and needn't be a level. Weight in a distant band can pull a mark far out, and the centre too.", "The U lowers the filled states of the shell that it acts on and raises the empty ones, so these figures depend on its size.", "The shares of the highest filled and the lowest empty state are means over any states that are degenerate with them. Those within 0.3 eV can differ, since a flatter band nearby can outweigh that state.", "The rest of the states lies in shells that aren't named, such as most elements' outer s, or in no orbital, as between the atoms. Most metals' empty p shells aren't projected on, so their neighbours' counts and shares take in part of that weight.", "The remaining notes are on the crystal's structure and ground state.", "In our tests on oxides, the gap in r²SCAN with a U missed measured ones by 0.5 eV on average, and was about as often too wide as too narrow.", "r²SCAN+U can choose the wrong magnetic order, or give one to a crystal that really has none."], "caution": "The crystal's structure or ground state is in some doubt; see the notes after the results.", "values": {"filled_shells": {"V 3d": {"electrons_per_atom": 3.0, "centre_eV": -2.33, "lower_mark_eV": -6.3, "upper_mark_eV": -0.1}, "S 3p": {"electrons_per_atom": 1.2, "centre_eV": -7.53, "lower_mark_eV": -8.3, "upper_mark_eV": -5.2}, "O 2p": {"electrons_per_atom": 4.9, "centre_eV": -4.26, "lower_mark_eV": -8.2, "upper_mark_eV": -1.9}, "F 2p": {"electrons_per_atom": 5.7, "centre_eV": -4.68, "lower_mark_eV": -6.0, "upper_mark_eV": -3.6}}, "shares_within_0.3_eV_of_the_valence_band_top_percent": {"V 3d": 78, "F 2p": 14, "O 2p": 6, "the rest": 2}, "shares_within_0.3_eV_of_the_conduction_band_bottom_percent": {"V 3d": 87, "F 2p": 9, "O 2p": 3, "the rest": 2}, "shares_of_the_highest_filled_state_percent": {"V 3d": 79, "F 2p": 19, "the rest": 2}, "shares_of_the_lowest_empty_state_percent": {"V 3d": 89, "F 2p": 10, "the rest": 1}}, "structure": {"cell": {"a": 6.336, "b": 6.408, "c": 7.411, "alpha": 66, "beta": 89.4, "gamma": 85.65}, "sites": [["Na", "2i", 0.2945, 0.3191, 0.2004], ["Na", "2i", 0.4647, 0.2244, 0.7139], ["V", "1a", 0, 0, 0], ["V", "1g", 0, 0.5, 0.5], ["S", "2i", 0.228, 0.7084, 0.7735], ["O", "2i", 0.0472, 0.7068, 0.6466], ["O", "2i", 0.1276, 0.7335, 0.9508], ["O", "2i", 0.3593, 0.8965, 0.6683], ["O", "2i", 0.355, 0.4885, 0.8491], ["F", "2i", 0.0781, 0.2263, 0.7333], ["F", "2i", 0.2651, 0.0218, 0.1066], ["F", "2i", 0.2871, 0.4956, 0.4231]], "relaxed_in": "r²SCAN+U (U = 1 eV on V)", "starting_structure": "a calculated one from the Materials Cloud three-dimensional crystals database, as copied in the data set Massive Atomic Diversity"}, "ground_state": {"method": "r²SCAN+U", "program": "our DFT code", "energy_above_hull_meV_per_atom": 0, "magnetic_order": "ferrimagnetic"}, "notes_on_the_results": {"notes": ["The remaining notes are on the crystal's structure and ground state.", "Its opposed V moments are equal, as in an antiferromagnet, and it counts as ferrimagnetic only because no symmetry relates their sites.", "The electrons with a U may settle in several states, and this is the lowest that a search found in this cell."]}, "run_times": {"this_property": ["Our DFT code, r²SCAN+U single point with density of states (22 atoms, 80 k-points, 720-point k-mesh for the density of states, spin-polarised): 2.1 min on 16 vCPUs (AMD EPYC)."]}}